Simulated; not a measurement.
{"formula": "YPtP", "space_group": "P6_3/mmc", "property": "orbital make-up of the electronic states", "method": {"name": "r²SCAN, with Löwdin's projections of the states", "program": "our DFT code", "known_error": "In our tests on 61 crystals, our DFT code and VASP agreed within 0.05 eV on a centre and 1 point on a share nine times in ten, but another choice of orbitals often changes a share by 10 to 60% of itself, and typically moves a centre by 0.1 eV, or by 0.3 for an early metal's d and 0.7 for a metal's p."}, "notes": ["Our DFT code projects the states on free atoms' orbitals, made orthogonal by Löwdin's method, and our own script averages over energy, so counts and shares are approximate.", "A shell's centre is the mean energy of the middle 80% of its filled states, over all its element's atoms, and its marks are the means around their 10% and 90% points. Its count includes its share of the bonds, so a formally empty shell has one too.", "Energies are from the Fermi level, and states are counted down to −12 eV, or −17 for Y 4d and P 3p. A shell may have gaps between its marks, so its centre is a mean and needn't be a level. Weight in a distant band can pull a mark far out, and the centre too.", "Densities of states are of both spins, and are converged to about 5%, except beside narrow peaks and in dips. Those at the Fermi level are averaged over about 0.1 eV, so beside a steep edge they take in its tail.", "The rest of the states lies in shells that aren't named, such as most elements' outer s, or in no orbital, as between the atoms. Most metals' empty p shells aren't projected on, so their neighbours' counts and shares take in part of that weight.", "The d shell of Y is wide enough to take in part of the neighbours' states, so its weight in the filled states and at the Fermi level can be too high.", "These states are calculated without spin–orbit coupling, which would split Pt 5d."], "structure": {"cell": {"a": 4.111, "c": 15.559}, "sites": [["Y", "2a", 0, 0, 0], ["Y", "2b", 0, 0, 0.25], ["Pt", "4f", "1/3", "2/3", 0.1294], ["P", "4f", "1/3", "2/3", 0.6208]], "relaxed_in": "r²SCAN", "starting_structure": "a calculated one from the Alexandria database"}, "values": {"filled_shells": {"Y 4d": {"electrons_per_atom": 2.0, "centre_eV": -3.28, "lower_mark_eV": null, "upper_mark_eV": -0.5}, "Pt 5d": {"electrons_per_atom": 8.9, "centre_eV": -4.08, "lower_mark_eV": -6.1, "upper_mark_eV": -1.8}, "P 3p": {"electrons_per_atom": 3.8, "centre_eV": -4.22, "lower_mark_eV": -6.8, "upper_mark_eV": -1.1}}, "states_at_the_fermi_level_per_eV_per_atom": 0.32, "mean_states_per_eV_per_atom_in_ranges_from_the_fermi_level": {"−1.5 to 0 eV": 0.47, "−0.3 to 0 eV": 0.3, "0 to 0.3 eV": 0.3, "0 to 1.5 eV": 0.38}, "shares_at_the_fermi_level_percent": {"Y 4d": 54, "P 3p": 14, "Pt 5d": 13, "the rest": 19}, "states_at_the_fermi_level_per_eV_per_atom_of_its_element": {"Y 4d": 0.51, "Pt 5d": 0.12, "P 3p": 0.13}}, "ground_state": {"method": "r²SCAN", "program": "our DFT code", "energy_above_hull_meV_per_atom": 0, "magnetic_order": "none"}, "notes_on_the_results": {"notes": ["Part of Y 4d lies far down, among the s bands, which pull its lower mark down to −8.8 eV, so that isn't given as a value.", "Within 1.5 eV of the Fermi level the density of states, per eV and atom and averaged over about 0.1 eV, is highest (0.76) at −1.05 eV. It stays above half of that from −2.98 to −0.73 eV, which reaches beyond those 1.5 eV. Within 1.5 eV of the Fermi level it is lowest (0.23) at −0.45 eV."]}, "run_times": {"this_property": ["Our DFT code, r²SCAN single point with density of states (12 atoms, 300 k-points, 1,620-point k-mesh for the density of states): 14 s on 16 vCPUs (AMD EPYC)."]}}